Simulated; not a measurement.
{"formula": "K3SbS4", "space_group": "Cmc2_1", "property": "electronic permittivity and Born charges", "method": {"name": "HSE06 perturbation theory, with the ions held, on the structure from r²SCAN+rVV10", "program": "dft", "known_error": "In our tests of HSE06 on 19 crystals without moments, the electronic permittivity was typically 2% from the measured one, and at worst 35% too low."}, "notes": ["The indices and the reflectance, at normal incidence, hold well below the gap and above the vibrations, and the polarisability is by Clausius and Mossotti's relation. A single permittivity is a mean over directions, and the single index and the reflectance follow from the mean electronic permittivity. The principal indices are listed lowest first, and the birefringence is their spread.", "Tensors have x along a and y in the plane of a and b, and a Born tensor is that of the atom at its site's listed position, with a row for each direction of the field. An element's sites are numbered in the structure's order.", "The structure's stability wasn't tested in HSE06.", "The values leave out spin–orbit coupling.", "The remaining notes are on the crystal's structure and ground state.", "The gap in r²SCAN+rVV10 is typically 20 to 30% too narrow, by our tests."], "values": {"electronic_permittivity": 3.61, "refractive_index": 1.9, "principal_refractive_indices": [1.892, 1.899, 1.908], "birefringence": 0.017, "reflectance_below_the_gap": 0.096, "electronic_polarisability_Å3_per_formula_unit": 25.2, "electronic_permittivity_tensor": [[3.64, 0, 0], [0, 3.58, 0], [0, 0, 3.61]], "born_charges_e": [{"site": "K1", "mean": 1.19, "tensor": [[1.12, 0, 0], [0, 1.07, 0.09], [0, -0.06, 1.39]]}, {"site": "K2", "mean": 1.19, "tensor": [[1.21, -0.19, 0.04], [-0.16, 1.27, 0], [-0.08, 0.06, 1.09]]}, {"site": "Sb", "mean": 2.83, "tensor": [[2.86, 0, 0], [0, 2.79, 0], [0, 0.04, 2.84]]}, {"site": "S1", "mean": -1.64, "tensor": [[-1.42, 0, 0], [0, -2.08, -0.25], [0, -0.32, -1.43]]}, {"site": "S2", "mean": -1.62, "tensor": [[-1.34, 0, 0], [0, -1.68, 0.42], [0, 0.41, -1.84]]}, {"site": "S3", "mean": -1.57, "tensor": [[-1.81, -0.08, -0.34], [-0.07, -1.31, -0.05], [-0.32, -0.12, -1.57]]}]}, "structure": {"cell": {"a": 10.585, "b": 11.229, "c": 7.64}, "sites": [["K", "4a", 0, 0.2026, 0], ["K", "8b", 0.2235, 0.4698, 0.0091], ["Sb", "4a", 0, 0.2552, 0.5009], ["S", "4a", 0, 0.07, 0.356], ["S", "4a", 0, 0.4106, 0.294], ["S", "8b", 0.1808, 0.2707, 0.6776]], "relaxed_in": "r²SCAN+rVV10", "starting_structure": "a measured one from the Crystallography Open Database"}, "ground_state": {"method": "r²SCAN+rVV10", "program": "dft", "energy_above_hull_meV_per_atom": 0, "magnetic_order": "none"}, "run_times": {"this_property": ["HSE06 single point (16 atoms, 16 k-points): 22 s on 16 vCPUs (AMD EPYC).", "HSE06 DFPT permittivity and Born charges with their ground state (16 atoms, 16 k-points, further k-points of its own for the field's response): 56 s on 32 vCPUs (AMD EPYC).", "Together these used 36 vCPU-minutes."]}}